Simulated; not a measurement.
{"formula": "GdFe3(BO3)4", "space_group": "R32", "property": "relaxed structure and ground state", "method": {"name": "B3LYP", "program": "dft", "in_general": "The crystal is relaxed with density functional theory in a plane-wave PAW code, using B3LYP, a hybrid functional that was fitted to molecules, with a fifth of exact exchange, with spin. DFT starts from a learned potential's guess (PET-MAD or PET-OMat) where that lies near the starting structure, and from the starting structure too where the guess goes far. A few collinear magnetic orders are tried wherever a moment survives, and the relaxation keeps the starting symmetry unless such an order lowers it. All this is at 0 K, for perfectly ordered crystals, without zero-point energy, spin–orbit coupling, a Hubbard U or long-range dispersion forces. Here r²SCAN relaxes each crystal first and searches its magnetic orders. B3LYP then relaxes it again on a coarser k-mesh, and its energy is corrected to the usual mesh by the change that r²SCAN shows between the two. In HSE06, where we tested it, that leaves an error of about 2 meV per atom in an insulator, and up to 20 in a metal. Where both functionals give a crystal no moments and a gap of over 0.15 eV, and r²SCAN shows that the coarser mesh displaces its structure, that is corrected in the same way."}, "structure": {"cell": {"a": 9.608, "c": 7.696}, "sites": [["Gd", "3a", 0, 0, 0], ["Fe", "9d", 0.5484, 0, 0], ["B", "3b", 0, 0, 0.5], ["B", "9e", 0.4491, 0, 0.5], ["O", "9e", 0.5922, 0, 0.5], ["O", "9e", 0.8565, 0, 0.5], ["O", "18f", 0.0232, 0.2114, 0.1829]], "relaxed_in": "B3LYP", "starting_structure": "a measured one from the Crystallography Open Database", "before_relaxation": {"space_group": "R32", "cell": {"a": 9.52, "c": 7.544}, "sites": [["Gd", "3a", 0, 0, 0], ["Fe", "9d", 0.5499, 0, 0], ["B", "3b", 0, 0, 0.5], ["B", "9e", 0.4474, 0, 0.5], ["O", "9e", 0.5913, 0, 0.5], ["O", "9e", 0.8558, 0, 0.5], ["O", "18f", 0.0254, 0.2125, 0.1824]]}}, "values": {"volume_Å3_per_atom": 10.25, "density_g_per_cm3": 4.53, "formation_energy_eV_per_atom": -2.489, "band_gap_eV": 3.63, "least_direct_gap_eV": 3.65, "magnetic_order": "antiferromagnetic", "net_spin_moment_μB_per_formula_unit": 0.0, "largest_atomic_spin_moment_μB": 6.9}, "measured": ["Measured at 297 K: a = 9.520 Å and c = 7.544 Å (Klimin et al., Acta Crystallographica B, 2005; COD 2100206). The relaxed volume is 3.9% larger. In the measured cell, the relaxed fractional coordinates put every atom within 0.02 Å of its measured place."], "notes_on_the_results": {"notes": ["Relaxed GdFe₃(BO₃)₄: space group R32, 20 atoms in the primitive cell, 10.25 Å³ per atom, 4.53 g/cm³", "Neighbours: Gd has 6 O at 2.39 Å [distorted GdO₆ trigonal prism; 6 more O at 3.18 Å]. Fe has 6 O (2 at 1.99, 2 at 2.05 and 2 at 2.06 Å) [FeO₆ octahedron, angles 76 to 101°]. B1 and B2 have 3 O at 1.37 to 1.38 Å. O1 and O2 have 1 B at 1.37 to 1.38 Å and 2 Fe at 2.05 to 2.06 Å. O3 has 1 B at 1.37 Å, 1 Fe at 1.99 Å (B–O–Fe 132°) and 1 Gd at 2.39 Å. The shortest Fe–Fe distance is 3.23 Å and Gd–Fe 3.81 Å.", "Formation energy: −2.489 eV per atom, from ferromagnetic hcp Gd (space group P6_3/mmc), ferromagnetic bcc Fe (space group Im-3m), α-rhombohedral B (space group R-3m) and O₂ molecules.", "Magnetism: antiferromagnetic, with no net moment. Fe spins are opposed in all of the Fe–Fe pairs at 3.23 Å and in all at 4.40 Å. Gd spins are opposed in all of the Gd–Gd pairs at 6.11 Å and in none at 7.56 Å. The moments within atomic spheres, whose radii are about 0.4 of each atom's shortest bond and so grow with it, are Gd ±6.90, Fe ±4.03, O3 ±0.07 μB. r²SCAN searched the magnetic orders from ten collinear starts, and its best with opposed spins was then relaxed in B3LYP, as were parallel spins. In B3LYP it lies 16.3 meV per Gd or Fe atom below them. In r²SCAN itself, the best order with opposed spins lies 27 meV per Gd or Fe atom below parallel spins.", "r²SCAN had relaxed the crystal to 10.03 Å³ per atom.", "Band gap (B3LYP): 3.63 eV, indirect. The least direct gap is 3.65 eV. That is in the zone of the magnetic cell, which is twice as large as the crystal's primitive cell and folds its bands. On this structure r²SCAN's gap is 1.88 eV, and its least direct gap is 1.90 eV."]}, "run_times": {"this_calculation": ["r²SCAN single point, 11 runs (spin-polarised): from 10 s (20 atoms, 28 k-points, light settings) to 23 s (40 atoms, 14 k-points, light settings) on 4 vCPUs (AMD EPYC), summing to 2.5 min.", "r²SCAN single point, 7 runs (spin-polarised): from 10 s (40 atoms, 16 k-points, light settings) to 29 s (40 atoms, 108 k-points) on 16 vCPUs, summing to 2.1 min.", "r²SCAN relaxation, 2 runs (spin-polarised): 10 s (20 atoms, 54 k-points, 6 steps) and 33 s (40 atoms, 3×3×3 k-mesh, 5 steps) on 16 vCPUs (AMD EPYC).", "B3LYP single point, 2 runs (spin-polarised): 44 s (20 atoms, 32 k-points) and 1.9 min (40 atoms, 16 k-points) on 16 vCPUs (AMD EPYC).", "PBEsol+U single point, 2 runs (spin-polarised): 10 s (40 atoms, 9 k-points) and 16 s (20 atoms, 3×3×3 k-mesh) on 4 vCPUs.", "B3LYP single point, 2 runs (spin-polarised): 1.9 min (20 atoms, 32 k-points) and 5.3 min (40 atoms, 16 k-points) on 16 vCPUs.", "B3LYP relaxation, 2 runs (spin-polarised): 86 s (20 atoms, 32 k-points, 6 steps) and 4.2 min (40 atoms, 16 k-points, 7 steps) on 16 vCPUs (AMD EPYC).", "r²SCAN single point with band energies, 2 runs (40 atoms, 108 k-points, spin-polarised): 31 s (bands at 27 k-points) and 39 s (bands at 43 k-points) on 16 vCPUs (AMD EPYC).", "B3LYP single point with band energies (40 atoms, 3×3×3 k-mesh, bands at 2 k-points, spin-polarised): 2.0 min on 32 vCPUs (AMD EPYC).", "Together these used 6.4 vCPU-hours."]}}